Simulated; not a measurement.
{"formula": "C2H7NS", "space_group": "Cc", "property": "spin–orbit splittings at the band edges", "method": {"name": "r²SCAN with spin–orbit coupling", "program": "dft", "known_error": "In our tests on 11 semiconductors with no atom heavier than tellurium, r²SCAN's split-off energies were typically 5% under the measured ones (in Carrier and Wei, arXiv:cond-mat/0403409), while its gaps are usually too narrow, and its spin splittings have had only one test against measurement (Sakano et al., arXiv:1205.3005)."}, "notes": ["The bands, and so the gap, were made self-consistent with spin–orbit coupling, with no atom moved.", "Coordinates of k are in the reciprocal axes of the conventional cell.", "The remaining notes are on the crystal's structure and ground state.", "In a crystal of molecules, the gap in r²SCAN+rVV10 was typically 35 to 45% narrower than by G₀W₀ in our tests."], "values": {"r²SCAN_gap_without_the_coupling_eV": 4.02, "r²SCAN_gap_with_the_coupling_eV": 4.02, "valence_top_at": "zone-boundary point k = (0, 1, 0)", "conduction_bottom_at": "near k = (0, 0.75, 0)", "valence_spin_splitting_meV": 0, "valence_spin_splitting_coefficient_α_eV_Å": 0.05, "conduction_spin_splitting_meV": 1}, "structure": {"cell": {"a": 5.199, "b": 9.13, "c": 8.779, "beta": 100.13}, "sites": [["C", "4a", 0, 0.0039, 0], ["C", "4a", 0.2334, 0.4895, 0.8978], ["H", "4a", -0.0212, 0.3726, 0.244], ["H", "4a", 0.0829, 0.4628, 0.9661], ["H", "4a", 0.1428, 0.0354, 0.9282], ["H", "4a", 0.151, 0.2891, 0.4018], ["H", "4a", 0.2325, 0.4036, 0.8111], ["H", "4a", 0.3031, 0.3414, 0.2496], ["H", "4a", 0.4949, 0.4072, 0.5829], ["N", "4a", 0.1622, 0.3694, 0.3169], ["S", "4a", 0.0985, 0.1665, 0.6019]], "relaxed_in": "r²SCAN+rVV10", "starting_structure": "a measured one from the Crystallography Open Database"}, "ground_state": {"method": "r²SCAN+rVV10", "program": "dft", "energy_above_hull_meV_per_atom": 79, "magnetic_order": "none"}, "notes_on_the_results": {"notes": ["Without the coupling, neither edge is a threefold level that lies clear of the other bands, so no split-off energy is given.", "Spins at the valence edge: the band's two branches lie within 1 meV of each other. Near the zone-boundary point k = (0, 1, 0) they part by 2αk, with a linear coefficient α of 0.05 eV Å along [1 0 −1] and next to nothing across it. The spins keep mostly to one axis, along [0 1 0]. Their component along it makes up 100% of their squared length, with each direction of k weighted by its splitting squared. Rashba's pattern makes up 49% of the spins' squared length, with the same weights.", "Spins at the conduction edge: the band's two branches lie within 1 meV of each other. The edge lies 0.172 Å⁻¹ from the zone-boundary point k = (0, 1, 0), where time reversal makes them meet, and 47 meV lower than the band there. That is more than the splitting, so the edge has been moved by something else, and no linear coefficient describes it."]}, "run_times": {"this_property": ["r²SCAN single point (22 atoms, 48 k-points): 8 s on 4 vCPUs (AMD EPYC).", "r²SCAN single point (22 atoms, 196 k-points): 10 s on 16 vCPUs (AMD EPYC).", "r²SCAN single point with band energies (22 atoms, 48 k-points, bands at 116 k-points): 12 s on 16 vCPUs (AMD EPYC).", "r²SCAN single point with band energies, 2 runs (22 atoms, 48 k-points): 10 s (bands at 10 k-points) and 11 s (bands at 15 k-points) on 4 vCPUs (AMD EPYC).", "r²SCAN+SOC single point with band energies (22 atoms, 48 k-points, with a search for the band edges over many further k-points): 24 s on 16 vCPUs (AMD EPYC).", "Together these used 14 vCPU-minutes."]}}